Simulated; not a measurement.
{"formula": "InTaO4", "space_group": "P2/c", "property": "the bulk modulus, at the volume where the RPA's energy is least", "method": {"name": "the RPA on the bulk modulus, starting from the crystal as relaxed in r²SCAN", "program": "VASP 6.6.1; our DFT code", "by_quantity": ["bulk modulus: RPA"], "in_general": "Exact exchange plus correlation in the random-phase approximation (RPA), on r²SCAN's orbitals, at five volumes, without vibrations. The ground state's own method gives the curve's shape. Against measurements listed by Goldzak et al. (2022) and Levämäki et al. (2014), it missed on average by 2% for seven simple insulators, 4% for ten nonmagnetic transition metals and 7% for five soft metals. r²SCAN missed by 3, 8 and 6%. VASP gives the exchange and correlation energies, or our DFT code for a soft metal, and in a check the other repeats them. Our own scripts choose the cells, combine and extrapolate the runs, and fit the curve.", "caveats": ["VASP freezes the 4f shell of Ta, which can tilt the RPA's energy with the volume. In our tests at two volumes 15% apart, VASP favoured the smaller more than a second program, our DFT code, did, by 25 meV per atom in HfO₂, 11 in KTaO₃ and 15 in WO₃.", "The error allows for that.", "The error is judged from the energies' scatter and their changes with the settings, and from the error of the volume, on which a modulus depends steeply. It leaves out the RPA's own error."]}, "notes": ["VASP calculated the energy by the RPA, with exact exchange, on r²SCAN's orbitals, at 9.90, 10.94, 12.09, 13.36 and 14.77 Å³ per atom. The cell's shape changes as it does under a slight pressure in r²SCAN. At each volume, r²SCAN relaxed the atoms.", "VASP freezes the 4f shell of Ta, which can tilt the RPA's energy with the volume. In our tests at two volumes 15% apart, VASP favoured the smaller more than a second program, our DFT code, did, by 25 meV per atom in HfO₂, 11 in KTaO₃ and 15 in WO₃. The error allows for that.", "The error is judged from the energies' scatter and their changes with the settings, and from the error of the volume, on which a modulus depends steeply. It leaves out the RPA's own error. The calculations went as far as 27 k-points."], "values": {"bulk_modulus_by_the_RPA_in_GPa": 202}, "structure": {"cell": {"a": 4.843, "b": 5.799, "c": 5.168, "beta": 91.31}, "sites": [["In", "2e", 0, 0.1772, 0.25], ["Ta", "2f", 0.5, 0.6733, 0.25], ["O", "4g", 0.2404, 0.1202, 0.5994], ["O", "4g", 0.2856, 0.3969, 0.0633]], "relaxed_in": "r²SCAN", "starting_structure": "a measured one from the Crystallography Open Database"}, "notes_on_the_results": {"notes": ["Bulk modulus by the RPA: 202 ± 10 GPa, at zero pressure and without vibrations. That is at 12.02 Å³ per atom, where its energy is least.", "From the same cells r²SCAN gives 192 GPa, at its own 12.09 Å³ per atom. The two methods' own moduli differ by no more than the error, so this doesn't settle which is the larger.", "At those volumes the RPA's energy lies 291, 66, 0, 78 and 259 meV per atom above the lowest of them, and r²SCAN's figures are 297, 75, 0, 67 and 240.", "r²SCAN's curve is scaled and tilted to fit the RPA's energies, which scatter about it by 1.6 meV per atom. The symmetry is kept, so nothing here tests whether the crystal is stable."], "on_the_method": {"uncertainty_of_the_calculation": {"bulk modulus": "9 GPa"}}}, "run_times": {"this_calculation": ["Our DFT code, r²SCAN relaxation in a fixed cell, 9 runs (12 atoms, 256 k-points): from 15 s (4 steps) to 65 s (10 steps) on 16 vCPUs, summing to 4.3 min."]}}